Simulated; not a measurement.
{"material": "amorphous Sb₂₇Ge₂₀Se₅₃", "family": "selector and phase-change alloys", "design": {"base": "Se", "second": "Ge", "second_percent": 20, "third": "Sb", "third_percent": 27, "fourth": null, "fourth_percent": 0}, "nominal_atomic_percent": {"Ge": 20.0, "Sb": 27.0, "Se": 53.0}, "method": "One cell of this glass, which learned potentials quenched from the melt and DFT then relaxed. One cell's values scatter about the glass's. The melts were cooled under a load, which was chosen to bring six trial glasses near their measured densities. So fast a quench leaves more disorder than a real glass has, and the composition may really crystallise or unmix. VASP then calculated the cells in r²SCAN+rVV10 at one k-point, without spin. A cell counts as relaxed if no force is over 0.15 eV/Å. A learned potential proposes how the ions follow a strain or a field, and directions in which it slides are pinned. That can leave one cell's modulus a fifth too high. The moduli are Voigt's averages, an upper bound. Neighbours are counted within 0.4 Å of the sum of their covalent radii but not across four-membered rings, and their means are over the atoms. The mean bond length averages each kind of bond's median. The formation energy is from the elements' crystals and molecules, whose runs had their own cutoff and k-meshes, with no correction. The electrons' responses are plain r²SCAN's. The spectrum is of independent electrons on a finer mesh, with the empty bands raised by HSE06's shift. Tauc's line is fitted where α is 100,000 to 400,000 per cm. The index is at 1550 nm, from that spectrum alone. The index leaves out the defects' absorption, below the Tauc gap or under 0.25 eV in r²SCAN. A nearly gapless cell's index can be a fifth from the others'.", "check_against_measurements": {"summary": "Against measurements on chalcogenide films and glasses, this method's mean error, and its root-mean-square error in a change, were: density 3% low and 4% (32 cases, and 1 with no value); Young's modulus 14% low and 20% (32 cases); index 7% high and 11% (18 cases); dielectric constant κ 4% high and 24% (8 cases, and 2 with no value); Tauc gap 22% low and 29% (27 cases). Over amorphous materials of all sorts, they were 1% high and 2% for 50 bond lengths, and 1% high and 13% for 53 coordination numbers. Between like materials the Tauc gap did no better than predicting no change. There were too few cases to judge dielectric constant κ. No formation energy or thermal conductivity was compared.", "properties": {"density": {"bar": "met", "least_change_taken_as_resolved": "10%"}, "Young's modulus": {"bar": "missed, with an error in a change of 20%, against a bar of 13% and 44% for predicting no change", "least_change_taken_as_resolved": "22%"}, "refractive index": {"bar": "missed, with an error in a change of 11%, against a bar of 3.5% and 22% for predicting no change", "least_change_taken_as_resolved": "13%"}, "mean bond length": {"bar": "missed, with an error in a change of 2.7% among films, against a bar of 2% and 22% for predicting no change", "least_change_taken_as_resolved": "4%"}, "mean coordination number": {"bar": "missed, with an error in a change of 13% (15% among films), against a bar of 10% and 69% for predicting no change", "least_change_taken_as_resolved": "17%"}}, "failed": {"Tauc gap, between like materials": "an error in a change of 29%, against a bar of 9% and 24% for predicting no change"}}, "atoms_in_the_cell": {"Ge": 20, "Sb": 26, "Se": 52}, "density_g_per_cm3": 5.006, "youngs_modulus_gpa": 21.52, "mean_coordination": 2.735, "mean_bond_length_angstrom": 2.563, "formation_energy_ev_per_atom": -0.145, "bulk_modulus_gpa": 17.247, "shear_modulus_gpa": 8.328, "failures": [], "structure_from_the_learned_potential": {"cubic_cell_side_angstrom": 14.186, "positions_angstrom": {"Ge": [[12.803, 8.227, 2.739], [14.012, 2.393, 10.89], [3.402, 3.663, 10.939], [1.21, 8.977, 13.488], [9.874, 4.581, 6.222], [11.874, 8.772, 9.881], [4.771, 1.694, 10.306], [0.856, 5.406, 4.296], [4.761, 8.686, 13.667], [6.674, 7.62, 5.427], [0.434, 6.194, 11.699], [6.381, 0.29, 3.065], [2.224, 2.571, 7.33], [4.571, 6.308, 13.002], [4.394, 12.673, 7.9], [7.398, 3.821, 8.606], [9.224, 7.48, 2.879], [0.159, 12.757, 6.495], [8.156, 14.04, 9.258], [11.546, 4.789, 3.163]], "Sb": [[2.489, 12.521, 13.072], [5.269, 11.929, 5.443], [4.442, 5.045, 2.209], [2.433, 5.429, 0.108], [6.076, 3.483, 5.425], [11.483, 12.661, 0.801], [7.094, 8.755, 0.833], [11.055, 4.916, 11.008], [13.787, 1.86, 5.136], [6.029, 12.342, 0.362], [13.823, 12.756, 2.54], [3.788, 8.903, 6.548], [11.413, 2.452, 0.273], [10.558, 1.2, 10.75], [13.121, 12.127, 10.962], [5.296, 2.603, 0.777], [1.499, 13.486, 10.474], [11.474, 11.255, 7.27], [8.606, 10.081, 11.054], [10.453, 11.134, 3.075], [8.354, 6.915, 13.166], [0.117, 7.506, 6.865], [7.216, 0.484, 13.273], [7.58, 10.948, 7.021], [4.102, 10.453, 11.751], [2.128, 0.985, 4.016]], "Se": [[6.024, 0.273, 5.374], [0.253, 0.981, 7.567], [13.369, 4.187, 12.537], [8.122, 10.762, 13.693], [9.966, 0.547, 1.359], [12.461, 0.533, 12.339], [9.635, 2.974, 12.572], [0.348, 11.147, 13.802], [6.369, 12.199, 9.283], [6.536, 5.116, 13.814], [4.898, 14.18, 11.923], [10.56, 9.065, 1.471], [7.091, 8.004, 11.153], [13.537, 7.556, 13.467], [4.578, 5.693, 10.702], [10.658, 3.048, 4.455], [7.381, 12.381, 2.609], [10.102, 9.157, 8.316], [7.11, 2.208, 10.383], [5.996, 8.081, 7.68], [8.318, 2.551, 6.767], [1.624, 3.933, 9.377], [2.19, 8.766, 11.349], [13.677, 10.123, 9.208], [10.271, 4.783, 1.193], [0.678, 0.841, 1.805], [9.382, 12.667, 6.327], [8.814, 13.308, 11.639], [13.812, 4.598, 2.428], [13.96, 4.924, 6.364], [8.808, 5.505, 9.27], [2.836, 8.517, 1.013], [2.475, 11.632, 8.808], [2.912, 4.208, 4.209], [1.058, 7.78, 4.347], [2.015, 12.723, 4.93], [10.894, 9.173, 12.018], [2.442, 7.188, 7.945], [8.325, 9.129, 4.671], [4.586, 7.762, 4.324], [7.36, 2.364, 2.509], [5.265, 4.445, 7.732], [4.373, 0.198, 1.756], [7.7, 5.498, 4.821], [11.671, 13.198, 9.032], [12.08, 3.163, 9.346], [12.585, 13.742, 4.73], [4.256, 0.967, 8.078], [12.889, 6.623, 9.618], [12.656, 10.224, 4.235], [11.313, 6.839, 4.369], [2.699, 2.995, 13.105]]}}, "structure_relaxed_by_dft": {"cubic_cell_side_angstrom": 14.251, "positions_angstrom": {"Ge": [[12.897, 8.205, 2.638], [14.089, 2.493, 10.826], [3.346, 3.598, 10.869], [1.197, 8.906, 13.557], [10.195, 4.455, 6.612], [11.801, 8.766, 9.805], [4.713, 1.639, 10.187], [0.846, 5.303, 4.387], [4.751, 8.575, 13.716], [6.925, 7.716, 5.719], [0.738, 6.016, 12.096], [6.405, 0.305, 3.09], [1.665, 2.819, 7.195], [4.579, 6.146, 13.09], [4.385, 12.801, 7.977], [7.533, 3.758, 8.508], [9.242, 7.515, 2.996], [0.068, 13.01, 6.54], [8.298, 14.187, 9.348], [11.599, 4.78, 3.163]], "Sb": [[2.457, 12.474, 13.119], [5.202, 12.1, 5.498], [4.749, 5.035, 2.957], [2.376, 5.207, 0.025], [6.417, 3.668, 5.097], [11.706, 12.721, 0.78], [7.038, 8.781, 0.91], [11.145, 5.16, 10.935], [13.511, 2.01, 4.946], [5.998, 12.396, 0.337], [14.033, 12.787, 2.559], [3.76, 9.068, 6.735], [11.532, 2.412, 0.239], [10.58, 1.318, 10.862], [13.085, 12.059, 10.981], [5.207, 2.772, 1.017], [1.426, 13.414, 10.506], [11.338, 11.377, 7.243], [8.566, 10.057, 11.096], [10.669, 11.191, 3.058], [8.38, 6.924, 13.39], [0.824, 8.568, 6.495], [7.039, 0.496, 13.218], [7.52, 11.027, 7.057], [4.07, 10.365, 11.79], [1.995, 1.344, 3.962]], "Se": [[6.071, 0.337, 5.414], [13.967, 1.176, 7.457], [13.395, 4.171, 12.548], [8.076, 10.769, 13.79], [10.187, 0.469, 1.439], [12.509, 0.521, 12.36], [9.671, 2.964, 12.703], [0.35, 11.095, 13.86], [6.398, 12.264, 9.26], [6.622, 5.024, 13.837], [4.826, 14.159, 11.827], [10.532, 9.11, 1.493], [7.154, 7.904, 11.31], [13.598, 7.493, 13.555], [4.606, 5.59, 10.755], [10.537, 3.132, 4.455], [7.363, 12.461, 2.567], [9.968, 9.364, 8.354], [7.059, 2.194, 10.331], [6.436, 8.225, 7.92], [8.842, 2.402, 7.1], [1.504, 4.12, 9.416], [2.143, 8.724, 11.379], [13.668, 10.11, 9.265], [10.474, 4.826, 1.107], [0.548, 0.881, 1.753], [9.335, 12.838, 6.355], [8.752, 13.389, 11.778], [13.915, 4.355, 2.532], [14.077, 4.555, 6.4], [8.812, 5.525, 9.308], [2.844, 8.405, 0.992], [2.511, 11.618, 8.9], [3.02, 4.457, 4.776], [1.078, 7.62, 4.029], [2.064, 13.267, 5.089], [10.876, 9.147, 11.996], [2.531, 7.158, 7.853], [8.554, 9.196, 4.756], [4.841, 7.963, 4.555], [7.495, 2.267, 2.306], [5.474, 4.399, 7.48], [4.375, 0.286, 1.81], [8.131, 5.637, 5.159], [11.531, 13.173, 9.155], [12.029, 3.231, 9.386], [12.647, 13.656, 4.682], [3.975, 0.917, 8.062], [12.646, 6.638, 9.329], [12.831, 10.178, 4.18], [11.461, 6.862, 4.324], [2.648, 2.864, 13.027]]}}, "run_times": ["melt and quench on a learned NEP in LAMMPS, and an anneal on PET-MAD-S 1.6, 6 runs (98 to 102 atoms): 705 to 969 s each on 4 vCPUs (AMD EPYC, Intel Xeon).", "r²SCAN+rVV10 relaxation in VASP, 6 runs (98 to 102 atoms): 331 to 1,851 s each on 16 vCPUs (AMD EPYC, Intel Xeon).", "r²SCAN response to a field in VASP, 4 runs (98 to 102 atoms): 1,333 to 5,414 s each on 16 vCPUs (AMD EPYC, Intel Xeon).", "r²SCAN+rVV10 force constants in VASP, 4 runs (98 to 102 atoms): 655 to 1,241 s each on 16 vCPUs (AMD EPYC).", "r²SCAN+rVV10 elastic constants in VASP, 6 runs (98 to 102 atoms): 895 to 1,350 s each on 16 vCPUs (AMD EPYC, Intel Xeon).", "HSE06 levels in VASP, 4 runs (98 to 102 atoms): 165 to 377 s each on 16 vCPUs (AMD EPYC, Intel Xeon).", "r²SCAN optical spectrum in VASP, 4 runs (98 to 102 atoms): 384 to 671 s each on 16 vCPUs (AMD EPYC, Intel Xeon)."]}